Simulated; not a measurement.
{"formula": "HfV2", "space_group": "I4_122", "property": "a structure, formation energy and energy above competing phases from up to four learned potentials", "method": {"name": "a look by learned potentials, starting from the crystal as relaxed in r²SCAN", "program": "UPET 0.3.1; MACE 0.3.16; ASE 3.30", "run_in": "the learned potential PET-OMATPES", "as_run": ["Learned potentials relaxed the crystal again, with its symmetry kept, so the structure and all values here come from their relaxations and not from DFT's. They give no moments and no gap. This is PET-OMATPES's structure."], "in_general": "Up to four learned potentials, and not DFT, relax the crystal, its elements and its likeliest competing phases: PET-MAD 1.6 and PET-OMATPES, which learned r²SCAN, and PET-OMat and MACE-MPA-0, which learned PBE. The first that suits it gives the values. None has dispersion or tells magnetic orders apart. For nine in ten dense, nonmagnetic crystals, volume was within 1% of r²SCAN's, and energy above competing phases within 25 meV per atom. ASE relaxes each structure, and our own scripts compare their energies. A gas is taken as a solid, with a fixed correction to r²SCAN's gas in the potentials that learned that functional."}, "notes": ["potential | learned from | space group | volume (Å³ per atom) | formation energy (eV per atom) | height above the lowest mixture (meV per atom) | height above the formula's lowest other listed structure (meV per atom)", "Fixed settings of the potentials' relaxations of a crystal and its competing phases, unless a run says otherwise: BFGS moves the atoms and the cell together, in steps of up to 0.15 Å, until the forces are under 0.003 eV/Å or ten energies in a row lie within 0.04 meV per atom. It stops after 300 steps, or fewer in a cell of over 20 atoms, and has then settled only if its energy moved by under 2 meV per atom in the last fifth of those steps."], "structure": {"cell": {"a": 5.403, "c": 6.892}, "sites": [["Hf", "4a", 0, 0, 0], ["V", "8f", 0.5083, 0.25, 0.125]], "relaxed_in": "r²SCAN", "starting_structure": "a measured one from the Crystallography Open Database"}, "values": {"volume_in_a_learned_potential_at_its_own_relaxed_structure_in_Å³_per_atom": 16.59, "formation_energy_in_a_learned_potential_at_its_own_relaxed_structures_in_eV_per_atom": 0.051, "energy_above_competing_phases_in_a_learned_potential_at_its_own_relaxed_structures_in_meV_per_atom": 51}, "notes_on_the_results": {"notes": ["Learned potentials relaxed the crystal again, with its symmetry kept, so the structure and all values here come from their relaxations and not from DFT's. They give no moments and no gap. This is PET-OMATPES's structure.", "Relaxed HfV₂: space group I4_1/amd, 6 atoms in the primitive cell, 16.59 Å³ per atom, 9.35 g/cm³", "{\"group\": \"I4_1/amd\", \"origin\": 2, \"cell\": {\"a\": 5.309, \"c\": 7.066}, \"sites\": [[\"Hf\", \"4a\", 0, 0.75, 0.125], [\"V\", \"8d\", 0, 0, 0.5]]}", "The crystal began in space group I4_122 with 6 atoms in the primitive cell, and ended within 0.03 Å of this higher symmetry.", "Neighbours: Hf has 12 V (4 at 2.96 and 8 at 3.10 Å) and 4 Hf at 3.19 Å. V has 6 V (4 at 2.58 and 2 at 2.65 Å) and 6 Hf (2 at 2.96 and 4 at 3.10 Å) [icosahedron].", "PET-OMATPES | r²SCAN | I4_1/amd | 16.59 | 0.051 | 51 | 11", "PET-OMat | PBE | I4_1/amd | 16.34 | 0.021 | 21 | 11", "MACE-MPA-0 | PBE | Fd-3m | 16.15 | 0.039 | 51 | 26", "Each potential's energies are on its own scale. It relaxed the elements too, and the listed phases that were likeliest to compete: one compound of another formula and 4 other structures of this formula. In PET-OMATPES the energy above these competing phases is 51 meV per atom, which is the height above the mixture.", "PET-MAD is left out, since it learned from calculations without spin. Given the above, the following numbers count as no result, and can be far off. PET-MAD gave a volume of 16.34 Å³ per atom, a formation energy of 0.056 eV per atom, a height of 56 meV per atom above the lowest mixture and a height of 6 meV per atom above the formula's lowest other listed structure.", "In PET-OMATPES, PET-OMat and PET-MAD, the lowest mixture is 67% elemental V (space group Im-3m) and 33% elemental Hf (space group P6_3/mmc), by atoms. In MACE-MPA-0, it is 67% HfV (structure by analogy, space group Fd-3m) and 33% elemental V (space group Im-3m), by atoms. In each potential, the formula's lowest other listed structure is HfV₂ (structure by analogy, space group P6_3/mmc).", "Relaxing the crystal took 7 steps in PET-OMATPES (from PET-OMat's result), 12 steps in PET-OMat and 10 steps in MACE-MPA-0."]}, "run_times": {"this_calculation": ["The learned potentials MACE-MPA-0, PET-MAD, PET-OMat and PET-OMATPES, relaxation in each, 9 runs: from 19 s (1 atom) to 37 s (24 atoms) on 4 vCPUs (AMD EPYC), summing to 4.2 min."]}}